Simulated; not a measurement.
{"formula": "Y7Au2Te2", "space_group": "Imm2", "property": "core-level shift in X-ray photoemission", "of": {"line": "Te 3d", "reference": "NiTe₂, in space group 164"}, "method": {"name": "r²SCAN without spin–orbit coupling, with a core electron lifted to the Fermi level on one atom in a supercell of 33 atoms, and the valence electrons relaxed (ΔSCF). Our own script subtracts the reference crystal's result", "program": "VASP 6.6.1", "known_error": "Our only tests on magnets were ten lines of Fe, Co, Ni, NiO, Co₃Sn₂S₂, CuBi₂O₄ and VN (to which r²SCAN gives moments), of which divalent Cu's lay 1.5 eV below the measured one, and the others from 0.7 below to 0.4 above, while in ionic oxides without moments most lines were about 1 eV too high."}, "notes": ["The spins were started in the crystal's ferromagnetic order. The reference, NiTe₂, is calculated with no moments allowed, so any shift includes what the moments themselves do.", "The sites of Te are numbered as the structure lists them, and a value without a site is the mean over its atoms.", "A positive shift is a higher binding energy than the reference's. The initial-state part is from the level's depth in the ground state, and the screening part is positive where the hole is screened less well than in the reference. Satellites, vibrations and surfaces are left out.", "The level's depth is from the crystal's own cell, and the screening part from two runs of the supercell with the same settings, with the hole and without. There the hole's atom is a species of its own, and the others may have softer PAW files.", "The reference was calculated at its measured structure."], "caution": "The crystal's structure or ground state is in some doubt; see the notes after the results.", "values": {"binding_energy_from_the_fermi_level_eV": 573.44, "binding_energy_shift_eV": 0.82, "initial_state_part_eV": 0.13, "screening_part_eV": 0.69, "binding_energy_from_the_fermi_level_by_site_eV": {"Te1": 573.37, "Te2": 573.51}, "binding_energy_shift_by_site_eV": {"Te1": 0.75, "Te2": 0.89}, "initial_state_part_by_site_eV": {"Te1": 0.03, "Te2": 0.23}, "screening_part_by_site_eV": {"Te1": 0.73, "Te2": 0.66}, "counted_from": "the Fermi level", "reference_counted_from": "the Fermi level"}, "structure": {"cell": {"a": 4.055, "b": 15.596, "c": 9.824}, "sites": [["Y", "2a", 0, 0, 0], ["Y", "4d", 0, 0.1252, 0.4123], ["Y", "4d", 0, 0.3153, 0.6193], ["Y", "4d", 0, 0.3589, 0.261], ["Au", "4d", 0, 0.2383, 0.9219], ["Te", "2a", 0, 0, 0.6624], ["Te", "2b", 0, 0.5, 0.7567]], "relaxed_in": "r²SCAN", "starting_structure": "a calculated one from the Materials Cloud three-dimensional crystals database, as copied in the data set Massive Atomic Diversity"}, "ground_state": {"method": "r²SCAN", "program": "our DFT code", "energy_above_hull_meV_per_atom": 0, "magnetic_order": "ferromagnetic", "kind_of_order_is_decided_in_this_method": false}, "notes_on_the_results": {"notes": ["The remaining notes are on the crystal's structure and ground state.", "Learned potentials relaxed some other structures of this formula and put them higher, and DFT didn't calculate them, so one may still be lower.", "The magnetic order is undecided, since a rougher run with opposed spins, which are slight within the atomic spheres, ended near or below parallel spins and wasn't followed up. DFT often gives a metal weak moments that the real one lacks, so this one's may not be real."]}, "run_times": {"this_property": ["VASP, r²SCAN ground state with its core levels, 2 runs: 87 s (3 atoms, 3,757 k-points) and 6.5 min (11 atoms, 288 k-points, spin-polarised) on 16 vCPUs (AMD EPYC).", "VASP, r²SCAN ΔSCF core-level binding energy from a ground state and a core-hole run, 3 runs: from 10 min (54 atoms, 25 k-points) to 32 min (33 atoms, 32 k-points, spin-polarised) on 16 vCPUs, summing to 70 min.", "Together these used 21 vCPU-hours.", "Its runs, timed or not, include those on its reference."]}}